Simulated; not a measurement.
{"formula": "YZn3Ga", "space_group": "I4mm", "property": "relaxed structure and formation energy", "method": {"name": "r²SCAN", "program": "dft", "known_error": "On alloys and other crystals with few anions or none in our tests, it missed measured formation enthalpies by 0.05 eV per atom and volumes by 1.5% on average. Its competing phases and elements may have used one too. Put on one zero, their energies agreed within 0.13 meV per atom in nine of ten, but about one magnetic run in fifty ended in another state."}, "notes": ["A learned potential took the relaxation's first steps, and DFT finished it. No distortion of lower symmetry was looked for, except any that an order of spins or orbitals brings, so the crystal may be unstable against one.", "The hull is built from a list of measured and predicted phases of these elements, in the same method. Most of those were relaxed by a learned potential and then loosely by DFT, which in a few left the potential's cell as it was.", "In our tests the cohesive energies of 22 transition metals missed by 0.4 eV per atom on average, and a compound carries its elements' errors in proportion.", "The states at the Fermi level are averaged over about 0.1 eV.", "A label such as Zn1 counts that element's sites, in the structure's order.", "Our list of phases has no other structure of this formula, so none was compared."], "structure": {"cell": {"a": 4.113, "c": 10.503}, "sites": [["Y", "2a", 0, 0, 0], ["Zn", "2a", 0, 0, 0.3829], ["Zn", "4b", 0, 0.5, 0.2497], ["Ga", "2a", 0, 0, 0.6111]], "relaxed_in": "r²SCAN", "before_relaxation": {"source": "a calculated one from the Alexandria database", "space_group": "I4mm", "cell": {"a": 4.177, "c": 10.513}, "sites": [["Y", "2a", 0, 0, 0], ["Zn", "2a", 0, 0, 0.3825], ["Zn", "4b", 0, 0.5, 0.2499], ["Ga", "2a", 0, 0, 0.6115]]}}, "values": {"formation_energy_eV_per_atom": -0.463, "energy_above_hull_meV_per_atom": 6, "cohesive_energy_eV_per_atom": 2.74, "band_gap_eV": 0.0, "states_at_fermi_level_per_eV_per_atom": 0.33, "unenhanced_sommerfeld_coefficient_mJ_per_K2_per_mol_of_atoms": 0.77, "density_g_per_cm3": 6.63, "volume_Å3_per_atom": 17.77, "magnetic_order": "none", "dimensions_of_bonding": 3, "is_polar": true, "nearest_neighbours_Å": {"Zn–Ga": 2.4, "Zn–Zn": 2.49, "Y–Ga": 3.13}, "neighbours": {"Y": "4 Ga at 3.13 Å and 12 Zn (4 at 3.16, 4 at 3.33 and 4 at 3.34 Å)", "Zn1": "1 Ga at 2.40 Å, 4 Zn at 2.49 Å and 4 Y at 3.16 Å", "Zn2": "6 Zn (2 at 2.49 and 4 at 2.91 Å), 2 Ga at 2.52 Å and 4 Y (2 at 3.33 and 2 at 3.34 Å) [distorted cuboctahedron]", "Ga": "5 Zn (1 at 2.40 and 4 at 2.52 Å) and 4 Y at 3.13 Å"}, "lowest_mixture_of_other_formulas": [{"formula": "Y3Zn4Ga4", "space_group": "Immm", "share_of_atoms": 0.518, "formation_energy_eV_per_atom": -0.614, "structure_is_by_analogy": true}, {"formula": "Y2Zn17", "space_group": "R-3m", "share_of_atoms": 0.447, "formation_energy_eV_per_atom": -0.283, "structure_is_from": "the Materials Project"}, {"formula": "YZnGa", "space_group": "P6_3mc", "share_of_atoms": 0.035, "formation_energy_eV_per_atom": -0.677, "structure_is_by_analogy": true}], "energy_above_that_mixture_meV_per_atom": 6}, "notes_on_the_results": {"notes": ["The formation energy is relative to hcp Y (ferromagnetic in r²SCAN, unlike the real metal; the moments lower it by about 40 meV per atom), hcp Zn and α-Ga.", "The relaxed crystal is itself among the listed phases, one from Alexandria.", "No lower state came from starting with parallel or opposed spins."]}, "run_times": {"relaxation_and_ground_state": ["The learned potential PET-MAD, first guess at the structure, which DFT may not use (5 atoms): 12 s on 4 vCPUs (Intel Xeon).", "r²SCAN single point, 10 runs: from 8 s (5 atoms, 128 k-points, spin-polarised) to 24 s (10 atoms, 200 k-points, spin-polarised, light settings) on 4 vCPUs (AMD EPYC), summing to 2.2 min.", "r²SCAN single point (10 atoms, 288 k-points, spin-polarised, light settings): 11 s on 16 vCPUs (AMD EPYC).", "r²SCAN relaxation, 2 runs (5 atoms, 5 steps): 16 s (512 k-points) and 28 s (972 k-points) on 4 vCPUs (AMD EPYC).", "r²SCAN single point with band energies (5 atoms, 512 k-points, bands at 210 k-points): 18 s on 4 vCPUs (AMD EPYC).", "Together these used 17 vCPU-minutes."]}}